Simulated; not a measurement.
{"material": "amorphous SiO₂/largely crystalline HfO₂ with an oxide layer of 75% Dy and 25% Na", "family": "dipole layers between amorphous silica and largely crystalline hafnia", "design": {"dopant": "Na", "codopant": "Dy", "share": 75}, "added_cations_1e14_per_cm2": {"Dy": 5.44, "Na": 1.81}, "method": "Learned potentials made this structure. NEP89 quenched the two films, and PET-MAD relaxed them, and then, with every mass set to 25 u, melted the middle of the stack at 5000 K, held it at 3200 K for 4.5 ps, cooled it to 1400 K in 9 ps and then to 100 K, and relaxed it. r²SCAN in our DFT code at 500 eV (PAW, Γ point, dipole correction) then relaxed it for up to 12 steps, towards 0.12 eV/Å. Atoms tagged 0 stayed where the potentials put them, and those tagged 2 moved as one body. The undoped stacks' and crystalline oxides' values were calculated beforehand in our DFT code, with the same PAW files. A threshold shift is the vacuum step of a blank, which is the same stack with a layer of HfO₂, less this stack's. The learned potential is poor for open 4f shells, so it melted Y in place of Dy, and only the DFT relaxation tells the two apart. There Dy is trivalent, with its 4f electrons held in the core, so their levels are left out of the gap.", "check_against_measurements": "This method missed its check: for six elements, differences between mean shifts were 0.32 V off, where 0.25 was allowed and predicting no change gives 0.44. That supports a large change's direction, and not its size. The other quantities are unchecked. Measured with Dy alone, in other stacks: about −0.25 V from a 1 nm cap, of which an unknown share reached the interface (Van Elshocht et al., Journal of Vacuum Science and Technology B 27, 209, 2009). No measured shift was compared for Na.", "limits": "There is no silicon channel, gate metal or fixed charge, and the layer was put at the interface by hand. The potentials have no explicit long-range electrostatics. PET-MAD's energies favour large dipoles more than r²SCAN's do, so it probably exaggerates differences between layers. The slab's free faces can set its gap. The melt's height is fixed by an assumed volume for each oxide, which the added thickness mostly repeats.", "note": "This is one small glass. Its step scatters from glass to glass by 0.6 to 1.2 V, depending on the layer, so only the mean of many is a prediction. A state's shares are as our DFT code divides it among the atoms, and another division would give other shares.", "caution": "Some of these results are doubtful; see the notes after them.", "zero_of_the_shifts": "The blank only adds HfO₂ to HfO₂, which should shift nothing, yet its vacuum step lies 0.26 ± 0.05 V from that of the stack with no layer, for an unknown cause. So the zero of these shifts is unsure by about that much, and those from the blank were mostly more negative than the measured ones.", "threshold_shift_of_all_cells_V": {"mean": -0.84, "standard_error": 0.089, "cells": 127, "mean_from_the_stack_with_no_layer": -0.579}, "r2SCAN": {"vacuum_step_hafnia_less_silica_eV": 0.724, "slab_gap_eV": 3.758, "highest_filled_state_shares": {"Si": 0.0, "O": 0.94, "Hf": 0.06, "Dy": 0.0, "Na": 0.0}, "lowest_empty_state_shares": {"Si": 0.02, "O": 0.51, "Hf": 0.36, "Dy": 0.09, "Na": 0.02}, "threshold_shift_V": -1.12, "largest_force_left_eV_per_angstrom": 0.091, "dopants": {"Dy": {"effective_coordination_number": 5.91, "oxygen_bond_angstrom": 2.277, "share_of_its_oxygens_on_Si": 0.52, "share_of_its_oxygens_on_Hf": 0.69}, "Na": {"effective_coordination_number": 5.17, "oxygen_bond_angstrom": 2.47, "share_of_its_oxygens_on_Si": 0.82, "share_of_its_oxygens_on_Hf": 0.55}}, "Si_O_Si_bridges": 39, "oxygens_on_one_Si": 18, "O_O_bonds": 0}, "structure_from_the_learned_potentials": {"cell_angstrom": [10.5, 10.5, 30.0], "elements": "Si O O Si Si Si Si O O Si Si O Si O O O O O O Si O O Si O O O O Si O Si O Si O O O O O O Si O O O Si O Si O Si Si O Si O Si Si O O Si O O O O O O O Si O Si O O O O O O O O O O Hf O O O O O O Hf Hf O Hf Hf Hf Hf O Hf O O Hf Hf Hf O O O O O O Hf Hf O O O O O O O Hf O O Hf O O O O O Hf O Hf O O O O O O O Hf O Hf O Hf Hf O O O Hf O Hf Hf O Dy Dy O O Dy O Na Dy O O O Na Dy O O Dy O", "tags": "111001111100101010001101100110101000101010111000011100101001101101110101111211211211111112111211211121221121112122111221211122121221121121112211111111111111111111", "positions_angstrom": [[6.256, 8.459, 13.764], [4.05, 4.224, 10.74], [1.693, 0.033, 14.148], [3.596, 3.694, 6.689], [5.059, 10.08, 8.509], [7.723, 4.284, 12.19], [1.576, 9.661, 12.685], [8.414, 0.836, 11.89], [7.071, 6.208, 18.743], [4.326, 4.814, 16.236], [6.963, 6.134, 8.276], [6.933, 4.547, 8.567], [9.912, 0.57, 11.36], [4.485, 0.013, 5.299], [6.43, 5.24, 11.762], [4.47, 0.942, 7.813], [0.383, 1.827, 11.679], [0.477, 1.61, 7.956], [4.698, 9.013, 7.361], [1.615, 8.083, 7.148], [3.502, 5.49, 12.75], [10.259, 5.79, 9.438], [4.222, 6.594, 6.642], [0.75, 4.358, 11.704], [8.234, 3.734, 10.724], [10.227, 4.294, 7.298], [6.672, 10.283, 8.676], [1.615, 9.758, 15.576], [6.377, 9.994, 13.372], [5.058, 1.201, 6.296], [5.886, 1.761, 15.064], [3.952, 9.093, 5.897], [9.948, 0.106, 9.784], [4.401, 7.62, 5.361], [2.312, 8.982, 5.939], [0.42, 6.954, 7.076], [0.056, 9.814, 12.181], [8.428, 6.353, 7.574], [4.287, 3.054, 9.63], [5.656, 6.439, 7.384], [0.385, 3.083, 14.065], [4.059, 3.789, 8.237], [3.851, 0.635, 11.053], [3.342, 1.813, 10.023], [7.289, 3.281, 9.486], [4.502, 2.638, 5.845], [7.608, 0.792, 7.777], [0.862, 3.185, 7.773], [8.03, 2.126, 8.648], [6.193, 6.72, 11.147], [6.646, 7.763, 12.298], [0.942, 4.971, 10.219], [9.959, 5.845, 7.815], [2.048, 3.235, 6.673], [8.441, 2.682, 14.973], [10.395, 0.1, 8.21], [6.949, 6.953, 9.713], [1.39, 3.783, 9.2], [3.802, 5.15, 6.041], [4.546, 9.975, 10.033], [2.589, 10.362, 11.658], [8.996, 0.065, 7.348], [2.625, 2.735, 12.93], [3.515, 5.73, 11.167], [0.916, 9.347, 7.949], [1.077, 2.988, 12.589], [5.843, 2.643, 9.87], [4.617, 6.848, 10.785], [6.688, 1.162, 6.461], [2.156, 6.047, 10.382], [2.917, 7.122, 7.557], [8.704, 5.029, 13.177], [1.939, 8.693, 18.34], [1.276, 3.535, 20.055], [6.589, 8.109, 20.521], [6.671, 0.133, 24.701], [8.272, 7.812, 19.126], [9.094, 2.41, 19.774], [8.6, 5.909, 23.061], [4.808, 8.063, 14.336], [5.162, 4.392, 14.882], [9.865, 3.869, 22.32], [0.16, 9.027, 15.73], [8.6, 9.227, 16.192], [8.067, 4.32, 18.737], [7.257, 2.443, 17.719], [7.349, 1.181, 13.681], [5.492, 6.008, 20.011], [0.079, 2.264, 21.248], [5.198, 5.71, 23.571], [9.039, 7.457, 20.968], [5.514, 2.194, 21.866], [4.6, 7.693, 18.861], [3.511, 9.301, 23.529], [2.416, 0.199, 18.732], [10.259, 5.829, 21.643], [7.537, 7.488, 22.355], [6.296, 0.864, 19.553], [9.45, 7.676, 17.471], [4.041, 2.373, 20.571], [6.583, 4.711, 24.545], [3.633, 5.129, 19.773], [0.303, 7.41, 22.825], [5.431, 9.752, 23.511], [2.618, 7.14, 19.628], [6.228, 5.913, 21.84], [7.344, 2.576, 22.611], [3.764, 7.315, 21.326], [7.122, 9.086, 17.838], [3.605, 10.13, 20.578], [1.922, 2.372, 22.446], [1.026, 7.712, 20.562], [2.675, 0.444, 22.274], [5.996, 7.78, 23.681], [4.09, 6.393, 16.327], [5.346, 9.582, 19.784], [0.155, 3.334, 16.953], [6.316, 0.165, 21.894], [4.556, 3.996, 22.548], [1.231, 0.653, 20.36], [3.444, 6.441, 24.073], [2.821, 3.944, 21.412], [8.709, 0.093, 14.735], [0.903, 7.408, 17.004], [8.479, 9.167, 22.972], [9.823, 0.701, 22.416], [1.57, 5.948, 18.238], [8.835, 2.296, 24.65], [1.929, 8.162, 13.006], [1.771, 5.535, 22.039], [4.391, 1.187, 23.098], [8.23, 0.857, 18.911], [6.327, 3.997, 19.868], [8.113, 0.825, 23.532], [2.831, 2.147, 18.228], [10.16, 9.158, 21.68], [8.237, 3.952, 23.746], [8.998, 9.728, 19.877], [2.915, 4.051, 16.352], [4.361, 10.236, 18.045], [2.394, 7.568, 22.829], [1.389, 9.499, 22.577], [6.809, 3.339, 15.92], [1.677, 3.848, 18.024], [7.195, 8.198, 15.113], [4.97, 8.366, 16.683], [10.216, 1.571, 15.634], [1.677, 0.466, 16.649], [9.204, 0.374, 17.265], [9.754, 4.73, 15.053], [9.446, 5.305, 19.732], [3.168, 1.892, 15.206], [2.888, 6.853, 14.3], [2.63, 8.546, 15.874], [8.186, 4.744, 16.708], [4.883, 1.28, 12.073], [6.783, 9.988, 11.057], [4.665, 3.405, 12.862], [6.905, 3.062, 12.868], [0.914, 6.226, 15.43], [5.048, 2.477, 18.633], [5.364, 4.216, 17.329]]}, "structure_after_r2SCAN": {"cell_angstrom": [10.5, 10.5, 30.0], "elements": "Si O O Si Si Si Si O O Si Si O Si O O O O O O Si O O Si O O O O Si O Si O Si O O O O O O Si O O O Si O Si O Si Si O Si O Si Si O O Si O O O O O O O Si O Si O O O O O O O O O O Hf O O O O O O Hf Hf O Hf Hf Hf Hf O Hf O O Hf Hf Hf O O O O O O Hf Hf O O O O O O O Hf O O Hf O O O O O Hf O Hf O O O O O O O Hf O Hf O Hf Hf O O O Hf O Hf Hf O Dy Dy O O Dy O Na Dy O O O Na Dy O O Dy O", "tags": "111001111100101010001101100110101000101010111000011100101001101101110101111211211211111112111211211121221121112122111221211122121221121121112211111111111111111111", "positions_angstrom": [[5.921, 8.335, 13.705], [3.924, 4.124, 10.732], [1.522, -0.146, 14.086], [3.596, 3.694, 6.689], [5.059, 10.08, 8.509], [7.596, 4.183, 12.165], [1.467, 9.534, 12.598], [8.281, 0.724, 11.818], [6.8, 5.876, 18.713], [4.087, 4.636, 16.175], [6.963, 6.134, 8.276], [6.933, 4.547, 8.567], [9.792, 0.505, 11.314], [4.485, 0.013, 5.299], [6.326, 5.112, 11.64], [4.47, 0.942, 7.813], [0.256, 1.774, 11.575], [0.477, 1.61, 7.956], [4.698, 9.013, 7.361], [1.615, 8.083, 7.148], [3.478, 5.441, 12.709], [10.205, 5.762, 9.439], [4.222, 6.594, 6.642], [0.629, 4.298, 11.702], [8.2, 3.662, 10.727], [10.227, 4.294, 7.298], [6.672, 10.283, 8.676], [1.326, 9.544, 15.483], [6.114, 9.832, 13.21], [5.058, 1.201, 6.296], [5.595, 1.628, 14.891], [3.952, 9.093, 5.897], [9.885, 0.054, 9.746], [4.401, 7.62, 5.361], [2.312, 8.982, 5.939], [0.42, 6.954, 7.076], [-0.052, 9.746, 12.106], [8.428, 6.353, 7.574], [4.238, 2.992, 9.612], [5.656, 6.439, 7.384], [0.158, 2.884, 13.997], [4.059, 3.789, 8.237], [3.786, 0.556, 11.03], [3.3, 1.73, 9.977], [7.251, 3.261, 9.479], [4.502, 2.638, 5.845], [7.608, 0.792, 7.777], [0.862, 3.185, 7.773], [8.03, 2.126, 8.648], [6.101, 6.608, 11.097], [6.469, 7.579, 12.323], [0.868, 4.932, 10.233], [9.959, 5.845, 7.815], [2.048, 3.235, 6.673], [8.181, 2.466, 14.893], [10.395, 0.1, 8.21], [6.926, 6.949, 9.718], [1.39, 3.783, 9.2], [3.802, 5.15, 6.041], [4.532, 9.92, 10.018], [2.522, 10.264, 11.621], [8.996, 0.065, 7.348], [2.456, 2.664, 12.913], [3.452, 5.655, 11.128], [0.916, 9.347, 7.949], [0.911, 2.894, 12.556], [5.803, 2.615, 9.836], [4.55, 6.735, 10.649], [6.688, 1.162, 6.461], [2.071, 6.01, 10.408], [2.917, 7.122, 7.557], [8.535, 4.921, 13.19], [1.64, 8.438, 18.242], [0.955, 3.158, 19.92], [6.264, 7.788, 20.42], [6.341, -0.269, 24.562], [7.92, 7.546, 19.015], [8.756, 2.045, 19.673], [8.271, 5.508, 22.922], [4.446, 7.98, 14.217], [4.986, 4.265, 14.848], [9.535, 3.467, 22.181], [-0.148, 8.841, 15.585], [8.301, 9.032, 16.099], [7.753, 3.979, 18.689], [6.919, 2.139, 17.61], [7.065, 1.034, 13.551], [5.138, 5.648, 19.886], [-0.24, 1.869, 21.128], [4.869, 5.308, 23.432], [8.72, 7.062, 20.807], [5.188, 1.791, 21.695], [4.308, 7.407, 18.734], [3.182, 8.899, 23.39], [2.138, -0.067, 18.619], [9.931, 5.415, 21.534], [7.208, 7.086, 22.216], [5.952, 0.64, 19.532], [9.122, 7.45, 17.352], [3.671, 1.963, 20.432], [6.253, 4.309, 24.406], [3.278, 4.741, 19.584], [-0.027, 7.008, 22.686], [5.101, 9.35, 23.372], [2.321, 6.842, 19.483], [5.897, 5.532, 21.695], [7.015, 2.174, 22.473], [3.472, 6.856, 21.188], [6.802, 8.906, 17.802], [3.284, 9.71, 20.452], [1.593, 1.971, 22.307], [0.756, 7.378, 20.454], [2.345, 0.042, 22.135], [5.667, 7.378, 23.542], [3.834, 6.214, 16.215], [5.061, 9.285, 19.692], [-0.078, 3.064, 16.839], [5.986, -0.237, 21.755], [4.227, 3.594, 22.409], [0.948, 0.318, 20.232], [3.115, 6.039, 23.934], [2.493, 3.544, 21.289], [8.372, -0.113, 14.637], [0.585, 7.207, 16.908], [8.15, 8.765, 22.834], [9.494, 0.299, 22.277], [1.254, 5.707, 18.08], [8.506, 1.895, 24.512], [1.752, 8.012, 12.866], [1.442, 5.134, 21.9], [4.061, 0.785, 22.959], [7.866, 0.53, 18.812], [5.983, 3.638, 19.792], [7.783, 0.423, 23.393], [2.546, 1.888, 18.055], [9.829, 8.759, 21.574], [7.907, 3.55, 23.607], [8.673, 9.415, 19.782], [2.675, 3.869, 16.251], [4.085, 10.007, 17.946], [2.065, 7.166, 22.69], [1.06, 9.098, 22.438], [6.554, 3.131, 15.86], [1.418, 3.597, 17.944], [6.761, 8.092, 15.119], [4.673, 8.189, 16.577], [9.924, 1.322, 15.536], [1.344, 0.219, 16.586], [8.894, 0.138, 17.164], [9.535, 4.494, 15.06], [9.191, 4.866, 19.636], [2.831, 1.752, 15.136], [2.579, 6.662, 14.233], [2.319, 8.326, 15.798], [7.939, 4.467, 16.671], [4.791, 1.237, 12.05], [6.846, 9.658, 10.978], [4.511, 3.32, 12.87], [6.747, 2.963, 12.791], [0.624, 6.05, 15.318], [4.723, 2.196, 18.508], [5.096, 4.017, 17.286]]}, "notes_on_the_results": {"known_limit": "Where our DFT code holds a lanthanide's 4f shell in the core, it uses pslibrary's PAW files with an added f projector. That projector was set by agreement with VASP, so a repeat in VASP isn't wholly independent. "}, "run_times": ["melt and quench of 2 cells with the learned potential PET-MAD, 64 runs (162 atoms): 2,286 to 7,151 s each on 4 vCPUs (AMD EPYC, Intel Xeon).", "r²SCAN relaxation in our DFT code, 127 runs (162 atoms): 120 to 1,140 s each on 16 vCPUs (AMD EPYC, Intel Xeon).", "HSE06 single point in our DFT code, 4 runs (162 atoms): 818 to 1,476 s each on 16 vCPUs (Intel Xeon)."]}